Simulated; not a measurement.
{"formula": "V2MoPt8", "space_group": "C2/m", "property": "plasma frequency and Fermi velocity", "method": {"name": "r²SCAN", "program": "The DFT code and BoltzTraP2 26.3.1", "known_error": "In our tests on 28 metals, its plasma frequencies missed the measured ones by 13% in the median and were mostly too high, most of all in the magnets Fe and FeSn, at 1.7 and 2.6 times the measured."}, "notes": ["BoltzTraP2 interpolated the bands from 10326 irreducible k-points. The sums over the Fermi surface are at 300 K, without spin–orbit coupling. The plasma frequency is Drude's, unscreened. All electrons are taken to have one mean free path λ, which isn't calculated. Correlations that make electrons heavier are left out.", "These are the figures of the magnetic order that is given, and can change much with that order.", "The remaining notes are on the crystal's structure and ground state.", "r²SCAN can give a metal moments that are too large, or that the real one lacks, and can choose the wrong order."], "structure": {"cell": {"a": 14.083, "b": 3.9, "c": 6.23, "beta": 106.55}, "sites": [["V", "4i", 0.2792, 0, 0.3597], ["Mo", "2a", 0, 0, 0], ["Pt", "4i", 0.1008, 0, 0.4494], ["Pt", "4i", 0.1816, 0, 0.914], ["Pt", "4i", 0.3611, 0, 0.8099], ["Pt", "4i", 0.4544, 0, 0.2687]], "relaxed_in": "r²SCAN", "starting_structure": "a calculated one from the Alexandria database"}, "values": {"plasma_frequency_eV": 2.39, "rms_fermi_velocity_1e5_m_per_s": 2.17, "resistivity_times_mean_free_path_1e-16_ohm_m2": 20.9, "lowest_plasma_frequency_eV": 1.7, "highest_plasma_frequency_eV": 2.97, "resistivity_times_mean_free_path_along_best_axis_1e-16_ohm_m2": 13.5, "resistivity_times_mean_free_path_along_worst_axis_1e-16_ohm_m2": 39.6}, "ground_state": {"method": "r²SCAN", "program": "dft", "energy_above_hull_meV_per_atom": 50, "magnetic_order": "antiferromagnetic"}, "notes_on_the_results": {"notes": ["The plasma frequency is 2.97 eV along b, 2.32 at 10° from c and 1.70 at 10° from the normal to the bc plane, with a root mean square of 2.39. On their own k-mesh, these sums have 0.69 states per eV and atom at the Fermi level.", "The resistivity times λ is 13.5 × 10⁻¹⁶ Ω m² along b, 22.5 at 4° from c and 39.6 at 4° from the normal to the bc plane, with a harmonic mean of 20.9."]}, "run_times": {"this_property": ["r²SCAN single point with band energies, 66 runs (22 atoms, 294 k-points, spin-polarised): from 90 s (bands at 72 k-points) to 7.2 min (bands at 295 k-points) on 16 vCPUs, summing to 2.7 h.", "BoltzTraP2, band interpolation and Boltzmann transport, 4 runs (22 atoms): from 4 s (26 bands, 72 irreducible k-points) to 12 s (28 bands, 1,332 irreducible k-points) on 4 vCPUs (Intel Xeon), summing to 28 s.", "BoltzTraP2, band interpolation and Boltzmann transport, 2 runs (22 atoms, 28 bands): 38 s (3,588 irreducible k-points) and 5.0 min (10,326 irreducible k-points) on 32 vCPUs.", "Together these used 46 vCPU-hours."]}}